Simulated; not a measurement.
{"property": "core-level binding energies and their shifts (XPS)", "surface": "bare TiN(100)", "species": "What this step leaves on the surface.", "step": "Dissociative adsorption, on bare TiN(100): NH₃ dissociates at a bond to H", "equation": "NH₃ → NH₂* + H*", "notation": "A star marks what is bound to the surface.", "molecules": ["NH₃, ammonia"], "series": ["Core levels after a step on several surfaces: NH₃ dissociates at a bond to H, changing the surface", "Core levels after a step on bare TiN(100): HY dissociates at a bond to H, changing the molecule HY"], "slab": "The slab was cut from the bulk crystal, with 4 atomic layers. The lowest 2 are held at the bulk's places. Here its cell has 52 Ti, 53 N and 3 H in all, on 1.16 nm², which makes 0.86 of the added species per nm².", "definition": "A binding energy is the energy that takes one electron out of that atom's core shell, with the other electrons relaxed and the nuclei held, as in the main line of an X-ray photoelectron spectrum (XPS). It counts from the Fermi level. For a shift from a gas, the clean face's work function is added. A shift is this line less the other, so that a positive one is a higher binding energy. Its initial-state part is the change in the depth of the shell's Kohn–Sham level without a hole, and its final-state part is the rest, which is negative where the hole is better screened. Satellites, multiplets and vibrations are left out.", "method": "Plane-wave PAW DFT in VASP 6.6.1, in r²SCAN, RPBE and PBEsol, all on that one structure, with a cutoff of 450 eV, real-space projectors, Gaussian smearing of 0.15 eV, a Γ-centred 3×3 mesh, and the Coulomb kernel cut off across the vacuum. The PAW files are Ti_sv, N_GW and H. Each energy is the difference of two self-consistent total energies, with and without the hole (ΔSCF). The hole is spherical and has no spin, and the rest of the core is frozen. The runs have no spin. The electron goes to the Fermi level. Our own classical correction, for a charge and its mirror image with the calculated dipole, takes out the repulsion of the hole's periodic images. Charges are Bader's, from critic2, and count the hole's own. They're only a rough guide to a shift, since a hole makes its atom's basin swell, and the border between two atoms of one element moves easily. So a species' gain of Bader electrons overstates what the hole draws from the slab, most of all where its atom is bonded to the surface. A bond here is a distance within about 0.4 Å of the sum of two covalent radii.", "scale": "The calculation gives only differences, so each functional is made to match one measured line of each element, which no shift depends on: N 1s at 405.52 eV in NH3 gas (as given by Jana and Herbert, 2023); Ti 2p3/2 at 453.8 eV from the Fermi level in titanium (as given by the X-Ray Data Booklet).", "known_errors": "Our lab check was on faces of metals, clean and with atoms or small molecules. r²SCAN missed 19 measured shifts of the substrate's own top atoms by 0.07 eV on average, or 20% of their mean size (RPBE by 0.06 eV and PBEsol by 0.06 eV), and by 0.1 at most, and had the right sign in 15 of the 15 of 0.2 eV or more. It missed 34 binding energies by 0.20 eV on average, or 0.05% (RPBE by 0.26 eV and PBEsol by 0.27 eV), and by 0.7 at most. In a change of those from one species or surface to another it missed by 0.29 eV, or 23% of the changes' mean size. That met our own marks. It had no case like this one, with such a species on this sort of substrate, so these values' errors may be larger. The scale of Ti is set in a metallic crystal, and carries over to other materials less well. On such scales r²SCAN's binding energies of gases were off from measurements by -0.1 to +0.1 eV for Sn, -1.2 to -0.3 eV for Ti, -1.1 to -0.3 eV for Cr, +0.3 to +0.4 eV for Fe and +0.2 to +0.9 eV for Co (at most 0.3%), and no other element was tested. A distance between such a line and another element's has that error too, and shifts between like compounds should be surer. On the molecules by which we chose the PAW files, r²SCAN's shifts differed on average from those of all-electron PySCF, whose whole core relaxes, by 0.04 eV for N (1%; 8 molecules; 0.02 eV in the final-state part alone) and 0.09 eV for Ti (3%; 3 molecules; 0.10 eV in the final-state part alone). In tests on Al, Cu or Ru, a line moved by 0.02 eV on average and 0.07 at most with the holes twice as far apart, at the same coverage (6 holes, in PBEsol); by 0.01 eV on average and 0.02 at most with a finer k-mesh (6 holes, in PBEsol); by 0.04 eV on average and 0.14 at most with a cutoff of 600 eV and exact projectors (6 holes, in r²SCAN). At the top of a tall species the holes' distance moved one by 0.11 eV. No thicker slab of a metal was tested. No shift of a surface species from a free molecule was checked against measurements, and such a one also has the error of the face's vacuum level. The lines are for this coverage, and include the field of the species in the other cells. In three PBEsol tests outside metals, a quarter of the coverage moved a line by 0.14 to 0.37 eV, or 14 to 27% of the species' change to the vacuum level. A line also depends on its structure: bonds 0.02 Å shorter moved one molecule's Hf 4f by 0.22 eV.", "doubts_on_the_structure": ["The program warned of the electronic state or energy of the lowest product (density in vacuum)."], "substrate": {"about": "Its own lines are of a hole in a supercell of 128 atoms of the bulk crystal, at the slab's calculated lattice. The scales' crystals have lattices of their own, so even a pure metal's line can differ a little from the one that sets its scale.", "binding_energy_eV": {"Ti 2p3/2": {"r²SCAN": 454.73, "RPBE": 454.75, "PBEsol": 454.76}, "N 1s": {"r²SCAN": 397.22, "RPBE": 397.22, "PBEsol": 397.43}}, "clean_face's_work_function_eV": {"r²SCAN": 2.71, "RPBE": 2.63, "PBEsol": 2.91}, "work_function_with_the_species_in_r²SCAN_eV": 3.23}, "lines": [{"line": "N 1s", "atom": "N1", "which_is": "N in NH2, bonded to 2 H, and to Ti of the surface", "atoms_like_it_with_itself": 1, "bond_lengths_ang": {"H": [1.01, 1.02], "surface Ti": [1.91]}, "height_over_the_clean_face's_outermost_heavy_atom_ang": 2.1, "binding_energy_eV": {"r²SCAN": 397.38, "RPBE": 397.34, "PBEsol": 397.35}, "shifts": [{"from": "the substrate's own line", "eV": {"r²SCAN": 0.16, "RPBE": 0.12, "PBEsol": -0.08}, "initial-state_part_in_r²SCAN_eV": -1.05, "final-state_part_in_r²SCAN_eV": 1.21}, {"from": "free NH3's N bonded to 3 H", "eV": {"r²SCAN": -5.43, "RPBE": -5.56, "PBEsol": -5.26}, "initial-state_part_in_r²SCAN_eV": -1.32, "final-state_part_in_r²SCAN_eV": -4.11}], "in_r²SCAN": {"bader_charge_without_and_with_the_hole_e": [-1.32, -1.28], "species'_gain_of_bader_electrons_with_the_hole": 0.46, "correction_for_the_hole's_images_already_included_eV": -0.04}}, {"line": "Ti 2p3/2", "atom": "Ti2", "which_is": "surface Ti bonded to 5 N, and to N of the species", "atoms_like_it_with_itself": 1, "bond_lengths_ang": {"N": [2.13, 2.14, 2.14, 2.15, 2.36], "species N": [1.91]}, "height_over_the_clean_face's_outermost_heavy_atom_ang": 0.2, "binding_energy_eV": {"r²SCAN": 455.41, "RPBE": 455.33, "PBEsol": 455.3}, "shifts": [{"from": "the substrate's own line", "eV": {"r²SCAN": 0.68, "RPBE": 0.57, "PBEsol": 0.54}, "initial-state_part_in_r²SCAN_eV": 0.59, "final-state_part_in_r²SCAN_eV": 0.09}], "in_r²SCAN": {"bader_charge_without_and_with_the_hole_e": [2.0, 1.63], "correction_for_the_hole's_images_already_included_eV": 0.0}}, {"line": "Ti 2p3/2", "atom": "Ti3", "which_is": "surface Ti bonded to H and 5 N", "atoms_like_it_with_itself": 1, "bond_lengths_ang": {"H": [1.77], "N": [2.12, 2.12, 2.13, 2.13, 2.21]}, "height_over_the_clean_face's_outermost_heavy_atom_ang": 0.0, "binding_energy_eV": {"r²SCAN": 454.98, "RPBE": 454.91, "PBEsol": 454.86}, "shifts": [{"from": "the substrate's own line", "eV": {"r²SCAN": 0.25, "RPBE": 0.16, "PBEsol": 0.1}, "initial-state_part_in_r²SCAN_eV": 0.17, "final-state_part_in_r²SCAN_eV": 0.08}], "in_r²SCAN": {"bader_charge_without_and_with_the_hole_e": [1.88, 1.5], "correction_for_the_hole's_images_already_included_eV": 0.0}}], "agreement_of_the_functionals": {"shifts_whose_sign_they_agree_on": 3, "shifts_whose_sign_they_disagree_on": 0, "other_shifts_within_0.1_eV_of_zero_in_one_or_more": 1, "their_mean_span": "0.20 eV, or 13% of the shifts' mean size"}, "clean_face's_top_atoms'_binding_energies_in_r²SCAN_eV": ["N bonded to 5 Ti, 0.0 Å deep: 396.83", "Ti bonded to 5 N, 0.2 Å deep: 454.80", "N bonded to 6 Ti, 2.2 Å deep: 397.44", "Ti bonded to 6 N, 2.2 Å deep: 454.55"], "structure": {"about": "In Å, with z along the outward normal. The atoms with lines are numbered, and the rest of the species and the slab's nearest atoms follow.", "cell_ang": [[10.77, 0.0, 0.0], [0.0, 10.77, 0.0], [0.0, 0.0, 20.0]], "atoms": ["N1 0.00 0.00 0.00", "Ti2 0.02 0.01 -1.91", "Ti3 -2.47 1.67 -2.09", "H 0.50 -0.58 0.66", "H -0.71 0.56 0.47", "H -2.49 1.68 -0.32", "N -4.55 1.25 -2.18", "N -2.88 3.75 -2.18", "N 0.44 -2.07 -2.17", "N -2.06 -0.41 -2.20", "N -0.39 2.09 -2.18", "N 2.11 0.42 -2.19", "N -2.46 1.67 -4.30", "N 0.02 0.01 -4.27", "Ti -4.95 3.32 -2.29", "Ti -4.13 -0.82 -2.29", "Ti -0.81 4.16 -2.29", "Ti -1.63 -2.47 -2.30", "Ti 2.51 -1.64 -2.31", "Ti 1.68 2.49 -2.30", "Ti -4.50 1.26 -4.31", "Ti -2.87 3.71 -4.31", "Ti -0.42 2.04 -4.30", "Ti -2.03 -0.37 -4.30", "Ti 0.43 -2.03 -4.31", "Ti 2.06 0.42 -4.32"]}, "run_times": ["the ground state of a slab in VASP, in PBEsol and then RPBE and then r²SCAN (108 atoms): 2,935 s on 16 vCPUs (AMD EPYC).", "a core hole of a slab in VASP, in PBEsol and then RPBE and then r²SCAN, 3 runs (108 atoms): 3,455 to 3,591 s each on 16 vCPUs (Intel Xeon)."]}